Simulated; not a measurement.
{"material": "amorphous Si₂Ta₂O₉ on monolayer MoS₂", "family": "amorphous insulators on monolayer channels", "design": {"channel": "MoS2", "host": "Si", "guest": "Ta", "share": 0.5, "nitrogen": 0}, "what": "one periodic stack of amorphous Si₂Ta₂O₉ and monolayer MoS₂, with two interfaces", "formula": "Mo12Ta18H8O85S24Si18", "method": "A stack is periodic, with one perfect trigonal prismatic sheet of 12 formula units between the two faces of a film of the insulator. The film was melted and quenched alone by the learned potential PET-MAD, with every mass set to 25 u, and four hydrogens on each face, which extra anions balance (two H₂O in an oxide). Restraints kept it within 21 Å, the anions apart, and each hydrogen on an anion near its face. That potential, with D3's dispersion, laid the sheet on the film and set the stack's height. Then r²SCAN+rVV10 relaxed its atoms for up to about eight steps at Γ, and r²SCAN at one other k-point lined up the sheet and the film's middle by the potentials at their atoms. The insulator's edges are medians over 6 cells of the glass alone, which PET-MAD quenched and r²SCAN relaxed. They are from PBE0 with 1/ε∞ of exact exchange, in one snapshot of PET-MAD's zero-point and 300 K vibrations. The sheet is cut from the 2H crystal, as r²SCAN+rVV10 relaxes that. Its edges are the free sheet's in HSE06, each moved as spin–orbit coupling moves r²SCAN's. The code is our DFT code, but for the crystal, the spin–orbit shifts and the glass's ε∞, which are VASP's.", "check_against_measurements": {"summary": "This method failed its check, against 20 barriers for holes by photoemission on MoS₂ and WS₂ of one or more layers. A change of insulator was 1.31 eV off (root mean square), where 0.5 was allowed and predicting no change gives 1.28. The values were 1.0 eV off, and the worst, one each of TiO₂ and ZnO, 2.5 eV. Three changes of channel on silica were 0.95 eV off, against 0.57. Six conduction edges by internal photoemission were from 0.4 eV too low to 1.4 eV too high. These figures are from before hydrogen was tethered to the anions in the melt. The channel's gap, which the barrier for electrons subtracts, is unchecked, as are the density, the permittivity and the bonds.", "properties": {}}, "caveats": ["The barriers rest on the dipoles of the film's faces, which the potential and the assumed amount of hydrogen set, and the standard errors leave that out. The potential feels no long-range field, and nothing keeps a film unpolarised. So a stack's barriers are for the film's middle, between faces whose own can differ by 2 eV. An insulator that is grown on a sheet may meet it quite differently, and its screening of the sheet's gap isn't included.", "A stack has a gap if r²SCAN gives it over 0.3 eV at its one k-point. The others are averaged in, and the mean is unsound if they are the majority.", "By our own rule, a cell is partly crystallised if its cations' strongest Bragg peak is over half a perfect crystal's. Glassy ones have 0.15 to 0.4 of it, and some lie between.", "The hybrid's gaps of these glasses can miss those of real films by about 2 eV either way. Silica's is 9.9 eV against a measured 8.9 (Afanas'ev and Stesmans, 2000).", "The quick quench leaves defects in some films, such as molecules of water, or silicon with under four anions."], "against_photoemission": "This very pair wasn't compared. In the check's SiO₂ on monolayer MoS₂, the insulator's conduction edge over the channel's valence edge is 1.41 eV above one group's measured value. In the check's SiO₂ on multilayer MoS₂, the insulator's conduction edge over the channel's valence edge is 0.97 eV above one group's measured value. This design may miss by another amount.", "this_stack": {"electron_barrier_ev": 1.458, "hole_barrier_ev": 3.21, "r2scan_gap_at_one_k_point_ev": 2.133}, "mean_of_all_stacks": {"electron_barrier_ev": 1.245, "hole_barrier_ev": 3.424, "percent_with_a_gap": 100.0}, "partly_crystallised": false, "strongest_bragg_peak_of_the_cations": 0.375, "closest_pair_across_without_hydrogen": {"atoms": "S–O", "angstrom": 2.9}, "hydrogens_on_no_anion": 0, "oxygens_with_two_or_more_hydrogens": 0, "silicons_with_under_four_anions": 0, "quench_ps": 14.1, "structure_from_learned_potential": {"lattice_angstrom": [[11.0, 0.0, 0.0], [-5.5, 9.526, 0.0], [0.0, 0.0, 25.967]], "sites_fractional": [["Mo", 0.1714, 0.6681, 0.0566], ["S", 0.8357, 0.3332, 0.9963], ["S", 0.8366, 0.3349, 0.1159], ["Mo", 0.3368, 0.0009, 0.0568], ["S", 0.0044, 0.6691, 0.9969], ["S", 0.0027, 0.6668, 0.1155], ["Mo", 0.1702, 0.1679, 0.0567], ["S", 0.8367, 0.8347, 0.997], ["S", 0.8369, 0.835, 0.1167], ["Mo", 0.3374, 0.5017, 0.0571], ["S", 0.0034, 0.1678, 0.9966], ["S", 0.0032, 0.1703, 0.1158], ["Mo", 0.5031, 0.8355, 0.0567], ["S", 0.1727, 0.5017, 0.9971], ["S", 0.1696, 0.5011, 0.1165], ["Mo", 0.5038, 0.334, 0.0567], ["S", 0.1707, 0.0015, 0.997], ["S", 0.1706, 0.0018, 0.1165], ["Mo", 0.67, 0.6679, 0.0568], ["S", 0.3371, 0.3349, 0.9971], ["S", 0.3372, 0.3346, 0.1168], ["Mo", 0.836, 0.0015, 0.0567], ["S", 0.5034, 0.6684, 0.9971], ["S", 0.5037, 0.67, 0.1164], ["Mo", 0.6695, 0.1673, 0.0567], ["S", 0.3373, 0.8351, 0.9968], ["S", 0.3365, 0.8348, 0.1168], ["Mo", 0.8365, 0.5003, 0.0557], ["S", 0.5033, 0.1673, 0.9969], ["S", 0.5033, 0.1675, 0.1166], ["Mo", 0.004, 0.8354, 0.0567], ["S", 0.6694, 0.5011, 0.9966], ["S", 0.6719, 0.501, 0.1159], ["Mo", 0.0035, 0.3354, 0.056], ["S", 0.6697, 0.0014, 0.9968], ["S", 0.6696, 0.0017, 0.1167], ["O", 0.6356, 0.336, 0.4295], ["Si", 0.9763, 0.155, 0.2567], ["O", 0.7036, 0.9651, 0.4514], ["O", 0.0774, 0.3531, 0.3666], ["Si", 0.8117, 0.9935, 0.4041], ["O", 0.155, 0.9325, 0.5924], ["Ta", 0.9676, 0.3671, 0.6442], ["O", 0.5655, 0.9461, 0.5397], ["O", 0.6632, 0.7772, 0.5228], ["O", 0.417, 0.8658, 0.8029], ["Ta", 0.4843, 0.9528, 0.6411], ["O", 0.28, 0.5248, 0.4352], ["Ta", 0.3913, 0.0402, 0.3113], ["O", 0.9991, 0.5121, 0.2287], ["O", 0.2164, 0.1846, 0.3982], ["O", 0.125, 0.6539, 0.3127], ["O", 0.3876, 0.8876, 0.267], ["O", 0.4005, 0.5295, 0.5767], ["O", 0.538, 0.3826, 0.6178], ["Ta", 0.0659, 0.6406, 0.7364], ["O", 0.8091, 0.4625, 0.5007], ["O", 0.2989, 0.1673, 0.6519], ["O", 0.7911, 0.0929, 0.3631], ["Ta", 0.0791, 0.4231, 0.4354], ["O", 0.8696, 0.3135, 0.4393], ["O", 0.7213, 0.6082, 0.4333], ["O", 0.2716, 0.587, 0.2376], ["O", 0.6593, 0.5797, 0.7264], ["O", 0.0877, 0.3237, 0.2642], ["O", 0.7588, 0.8482, 0.7084], ["Si", 0.6826, 0.6876, 0.3894], ["O", 0.7941, 0.2951, 0.6791], ["O", 0.4381, 0.7808, 0.4677], ["Ta", 0.6778, 0.6573, 0.2687], ["O", 0.0258, 0.4492, 0.7136], ["O", 0.6427, 0.5961, 0.337], ["O", 0.0701, 0.4678, 0.5128], ["Si", 0.6305, 0.6936, 0.6997], ["O", 0.0392, 0.1223, 0.3124], ["O", 0.5597, 0.7192, 0.8138], ["O", 0.7909, 0.5624, 0.2622], ["O", 0.3495, 0.9621, 0.6815], ["O", 0.1071, 0.7366, 0.5311], ["O", 0.042, 0.5136, 0.8968], ["Si", 0.4002, 0.6755, 0.4187], ["Ta", 0.0513, 0.9412, 0.2674], ["O", 0.3711, 0.4207, 0.6788], ["Si", 0.3605, 0.2946, 0.3701], ["O", 0.0597, 0.8119, 0.2224], ["O", 0.3973, 0.7621, 0.6246], ["O", 0.6577, 0.9992, 0.6654], ["O", 0.3984, 0.121, 0.7971], ["O", 0.608, 0.3957, 0.7998], ["O", 0.5105, 0.2802, 0.7126], ["Si", 0.7413, 0.316, 0.4665], ["O", 0.9377, 0.1927, 0.6252], ["Si", 0.7562, 0.1636, 0.3148], ["O", 0.5381, 0.7282, 0.2781], ["O", 0.7996, 0.6651, 0.815], ["O", 0.2557, 0.0485, 0.2677], ["Ta", 0.9786, 0.5521, 0.5364], ["O", 0.8174, 0.124, 0.2628], ["Si", 0.8135, 0.8187, 0.5541], ["Ta", 0.5737, 0.5292, 0.5736], ["O", 0.0954, 0.6078, 0.4208], ["O", 0.2504, 0.6786, 0.7271], ["O", 0.5034, 0.0912, 0.5934], ["O", 0.885, 0.1453, 0.7301], ["O", 0.5465, 0.6818, 0.4123], ["O", 0.965, 0.3729, 0.8106], ["O", 0.9528, 0.8775, 0.5209], ["Ta", 0.9233, 0.5264, 0.2961], ["Ta", 0.1763, 0.9729, 0.6595], ["O", 0.3647, 0.7157, 0.3629], ["O", 0.0732, 0.7881, 0.6992], ["O", 0.1837, 0.1083, 0.4935], ["O", 0.1078, 0.8554, 0.4404], ["O", 0.4318, 0.2149, 0.3432], ["O", 0.3558, 0.9993, 0.5089], ["O", 0.4776, 0.6804, 0.7149], ["Ta", 0.8476, 0.2856, 0.7499], ["O", 0.5564, 0.5444, 0.2144], ["O", 0.0423, 0.8666, 0.3317], ["O", 0.0289, 0.0121, 0.6775], ["O", 0.4572, 0.4095, 0.4117], ["O", 0.016, 0.0671, 0.2185], ["Si", 0.5934, 0.8621, 0.4941], ["Si", 0.5375, 0.2443, 0.771], ["O", 0.5509, 0.4492, 0.5074], ["O", 0.7859, 0.8498, 0.3763], ["Si", 0.5929, 0.4513, 0.4468], ["O", 0.963, 0.0484, 0.4284], ["O", 0.66, 0.2002, 0.7716], ["O", 0.8515, 0.5104, 0.7492], ["Ta", 0.3646, 0.5758, 0.6438], ["O", 0.6412, 0.1886, 0.5042], ["O", 0.9299, 0.4881, 0.6042], ["O", 0.1061, 0.2858, 0.4694], ["Si", 0.7304, 0.5393, 0.7735], ["Ta", 0.3664, 0.7197, 0.2892], ["O", 0.825, 0.9159, 0.6029], ["O", 0.0795, 0.6538, 0.8083], ["O", 0.8362, 0.3362, 0.3161], ["Ta", 0.8592, 0.0151, 0.6675], ["Ta", 0.1505, 0.9256, 0.5085], ["O", 0.7721, 0.6576, 0.5712], ["Si", 0.431, 0.3146, 0.6681], ["Si", 0.5106, 0.0595, 0.5324], ["Si", 0.0822, 0.5194, 0.8369], ["O", 0.2915, 0.9136, 0.3615], ["Ta", 0.0951, 0.75, 0.3781], ["Si", 0.118, 0.1568, 0.4482], ["O", 0.3058, 0.3634, 0.3256], ["O", 0.2433, 0.5563, 0.8254], ["O", 0.8357, 0.8294, 0.26], ["Si", 0.1379, 0.2986, 0.3215], ["Ta", 0.3888, 0.7024, 0.7837], ["O", 0.5905, 0.6534, 0.6388], ["O", 0.5915, 0.1072, 0.3109], ["O", 0.9067, 0.6101, 0.3587], ["O", 0.1713, 0.4802, 0.6338], ["H", 0.9839, 0.7238, 0.2101], ["H", 0.9407, 0.4454, 0.2029], ["H", 0.1698, 0.5435, 0.2311], ["H", 0.4653, 0.536, 0.21], ["H", 0.3986, 0.0332, 0.8024], ["H", 0.6155, 0.8074, 0.8312], ["H", 0.7337, 0.6956, 0.8244], ["H", 0.0666, 0.6014, 0.9131]]}, "structure_after_r2scan": {"lattice_angstrom": [[11.0, 0.0, 0.0], [-5.5, 9.526, 0.0], [0.0, 0.0, 25.967]], "sites_fractional": [["Mo", 0.212, 0.6852, 0.054], ["S", 0.8756, 0.3498, 0.9945], ["S", 0.878, 0.353, 0.1146], ["Mo", 0.377, 0.0186, 0.055], ["S", 0.0446, 0.6863, 0.9942], ["S", 0.0446, 0.6841, 0.1129], ["Mo", 0.2107, 0.1855, 0.0547], ["S", 0.8771, 0.8524, 0.9946], ["S", 0.8781, 0.8523, 0.115], ["Mo", 0.3779, 0.5189, 0.055], ["S", 0.0441, 0.1853, 0.9944], ["S", 0.0442, 0.1869, 0.1145], ["Mo", 0.5443, 0.8526, 0.0548], ["S", 0.2127, 0.5182, 0.9943], ["S", 0.2104, 0.5188, 0.1146], ["Mo", 0.5443, 0.3522, 0.0552], ["S", 0.2113, 0.0194, 0.9946], ["S", 0.2099, 0.0185, 0.1151], ["Mo", 0.7112, 0.6856, 0.0549], ["S", 0.378, 0.3523, 0.9948], ["S", 0.3768, 0.3514, 0.1151], ["Mo", 0.8774, 0.0189, 0.0549], ["S", 0.5445, 0.6858, 0.9948], ["S", 0.5446, 0.6868, 0.1149], ["Mo", 0.7102, 0.1848, 0.0552], ["S", 0.3786, 0.8533, 0.9944], ["S", 0.3766, 0.8512, 0.115], ["Mo", 0.8768, 0.518, 0.0538], ["S", 0.544, 0.1854, 0.9951], ["S", 0.5436, 0.1851, 0.1154], ["Mo", 0.0443, 0.8528, 0.0545], ["S", 0.7096, 0.5185, 0.9944], ["S", 0.7123, 0.5191, 0.1149], ["Mo", 0.0445, 0.3525, 0.0542], ["S", 0.7108, 0.0191, 0.9948], ["S", 0.711, 0.0185, 0.1154], ["O", 0.627, 0.3385, 0.4275], ["Si", 0.9582, 0.145, 0.2659], ["O", 0.7025, 0.9638, 0.4616], ["O", 0.0709, 0.3721, 0.3715], ["Si", 0.8015, 0.9971, 0.4108], ["O", 0.1394, 0.9246, 0.5906], ["Ta", 0.9612, 0.3616, 0.6428], ["O", 0.545, 0.9391, 0.5461], ["O", 0.6434, 0.7653, 0.5289], ["O", 0.4116, 0.8617, 0.7971], ["Ta", 0.4849, 0.9477, 0.632], ["O", 0.2717, 0.5359, 0.4415], ["Ta", 0.3721, 0.0381, 0.3106], ["O", 0.9903, 0.5334, 0.2309], ["O", 0.211, 0.192, 0.4046], ["O", 0.1073, 0.65, 0.3158], ["O", 0.3728, 0.8822, 0.2684], ["O", 0.3911, 0.5202, 0.5771], ["O", 0.5325, 0.3759, 0.6148], ["Ta", 0.0588, 0.6304, 0.7338], ["O", 0.7722, 0.4328, 0.5084], ["O", 0.2928, 0.1599, 0.6494], ["O", 0.7593, 0.0841, 0.3711], ["Ta", 0.0702, 0.4331, 0.4417], ["O", 0.8603, 0.3176, 0.4407], ["O", 0.7125, 0.6103, 0.4352], ["O", 0.2517, 0.5783, 0.2433], ["O", 0.6562, 0.573, 0.7244], ["O", 0.0611, 0.3179, 0.2681], ["O", 0.7515, 0.8422, 0.7084], ["Si", 0.6742, 0.6934, 0.3922], ["O", 0.7877, 0.2856, 0.6793], ["O", 0.4319, 0.7911, 0.47], ["Ta", 0.6581, 0.6433, 0.2683], ["O", 0.019, 0.4372, 0.7127], ["O", 0.6352, 0.6067, 0.3392], ["O", 0.0377, 0.4689, 0.5175], ["Si", 0.6261, 0.6867, 0.6981], ["O", 0.0199, 0.1316, 0.3233], ["O", 0.5533, 0.7109, 0.812], ["O", 0.7647, 0.5399, 0.268], ["O", 0.3454, 0.951, 0.6726], ["O", 0.0723, 0.7293, 0.5264], ["O", 0.0397, 0.5136, 0.895], ["Si", 0.3926, 0.6827, 0.4216], ["Ta", 0.0324, 0.9141, 0.2591], ["O", 0.3686, 0.4134, 0.678], ["Si", 0.3448, 0.2965, 0.3707], ["O", 0.044, 0.7892, 0.2153], ["O", 0.3926, 0.7512, 0.6221], ["O", 0.653, 0.9924, 0.6599], ["O", 0.389, 0.1084, 0.7912], ["O", 0.5973, 0.3851, 0.7969], ["O", 0.5077, 0.2716, 0.7089], ["Si", 0.7229, 0.3062, 0.4656], ["O", 0.9303, 0.185, 0.6251], ["Si", 0.7338, 0.1506, 0.3193], ["O", 0.5247, 0.7221, 0.2781], ["O", 0.7903, 0.6524, 0.8146], ["O", 0.2366, 0.036, 0.2651], ["Ta", 0.9422, 0.5496, 0.542], ["O", 0.7949, 0.1031, 0.2701], ["Si", 0.8026, 0.8106, 0.5547], ["Ta", 0.5643, 0.5235, 0.572], ["O", 0.0877, 0.6164, 0.4231], ["O", 0.2423, 0.6629, 0.7241], ["O", 0.4983, 0.1016, 0.5903], ["O", 0.8779, 0.1344, 0.7304], ["O", 0.5388, 0.6871, 0.4168], ["O", 0.9611, 0.3695, 0.8095], ["O", 0.9335, 0.8771, 0.5173], ["Ta", 0.9013, 0.5138, 0.3013], ["Ta", 0.173, 0.9656, 0.6572], ["O", 0.357, 0.7202, 0.3654], ["O", 0.0707, 0.7807, 0.6975], ["O", 0.1689, 0.1109, 0.4992], ["O", 0.0929, 0.8642, 0.4375], ["O", 0.4094, 0.2132, 0.3416], ["O", 0.3347, 0.9877, 0.5087], ["O", 0.4725, 0.6713, 0.7134], ["Ta", 0.8423, 0.2766, 0.7493], ["O", 0.5338, 0.5244, 0.216], ["O", 0.0185, 0.8494, 0.3251], ["O", 0.0253, 0.0059, 0.6778], ["O", 0.4515, 0.4171, 0.4089], ["O", 0.0011, 0.0602, 0.227], ["Si", 0.5812, 0.8578, 0.5], ["Si", 0.5306, 0.2346, 0.7674], ["O", 0.5344, 0.4438, 0.5055], ["O", 0.782, 0.8564, 0.3825], ["Si", 0.5824, 0.4517, 0.4454], ["O", 0.9569, 0.0674, 0.4317], ["O", 0.6542, 0.1927, 0.7705], ["O", 0.8455, 0.5015, 0.7482], ["Ta", 0.3568, 0.5688, 0.6441], ["O", 0.6151, 0.161, 0.4938], ["O", 0.9235, 0.4959, 0.6113], ["O", 0.1035, 0.2993, 0.4756], ["Si", 0.723, 0.5294, 0.7719], ["Ta", 0.3567, 0.7179, 0.2914], ["O", 0.8203, 0.9058, 0.6043], ["O", 0.0763, 0.6502, 0.8052], ["O", 0.8204, 0.3233, 0.3187], ["Ta", 0.8574, 0.0095, 0.668], ["Ta", 0.1314, 0.9232, 0.5066], ["O", 0.7694, 0.6488, 0.5681], ["Si", 0.4262, 0.3069, 0.6652], ["Si", 0.4912, 0.055, 0.5308], ["Si", 0.0792, 0.517, 0.8354], ["O", 0.2726, 0.9144, 0.3615], ["Ta", 0.0789, 0.7476, 0.3779], ["Si", 0.1111, 0.1681, 0.4537], ["O", 0.2864, 0.366, 0.3281], ["O", 0.2398, 0.5531, 0.8238], ["O", 0.8155, 0.8074, 0.2528], ["Si", 0.1185, 0.3059, 0.326], ["Ta", 0.384, 0.6967, 0.7808], ["O", 0.5873, 0.6464, 0.6374], ["O", 0.5717, 0.1024, 0.313], ["O", 0.8881, 0.5999, 0.3624], ["O", 0.1636, 0.4702, 0.6338], ["H", 0.0341, 0.6939, 0.2191], ["H", 0.9251, 0.4793, 0.2036], ["H", 0.1524, 0.5441, 0.2345], ["H", 0.4376, 0.5034, 0.2133], ["H", 0.3898, 0.0206, 0.7963], ["H", 0.6079, 0.7995, 0.8294], ["H", 0.7237, 0.6808, 0.8252], ["H", 0.0631, 0.6, 0.9125]]}, "definitions": "The barrier for holes is the channel's valence edge less the insulator's, and that for electrons is the insulator's conduction edge less the channel's. By our own rule, the glass's valence edge passes over one filled level for every 20 anions, which in oxides usually puts it 0.2 to 0.7 eV under the highest, and with nitrogen can put it further. Its conduction edge passes over up to as many empty levels that are spread over fewer than ten atoms.", "run_times": ["r²SCAN and HSE06 on the channel in our DFT code, 2 runs (3 to 12 atoms): 8 to 30 s each on 16 vCPUs (AMD EPYC, Intel Xeon).", "melt, quench and vibrations of the glass with PET-MAD, 6 runs (104 atoms): 1,718 to 2,191 s each on 4 vCPUs (AMD EPYC).", "r²SCAN relaxation of the glass in our DFT code, 6 runs (104 atoms): 182 to 539 s each on 16 vCPUs (AMD EPYC, Intel Xeon).", "levels of the glass in our DFT code, once with HSE06 and twice with dielectric-dependent PBE0, 6 runs (104 atoms): 229 to 577 s each on 16 vCPUs (AMD EPYC, Intel Xeon).", "melt and quench of the film with PET-MAD, 16 runs (129 atoms): 818 to 2,150 s each on 4 vCPUs (AMD EPYC, Intel Xeon).", "relaxation of the sheet on the film with PET-MAD and D3, 16 runs (165 atoms): 249 to 779 s each on 4 vCPUs (AMD EPYC, Intel Xeon).", "r²SCAN+rVV10 relaxation of the stack in our DFT code, 16 runs (165 atoms): 58 to 163 s each on 16 vCPUs (AMD EPYC, Intel Xeon)."]}